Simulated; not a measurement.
{"formula": "MgZr3Al", "space_group": "Cmcm", "property": "Bader charges", "method": {"name": "r²SCAN, with Bader's analysis of the density", "program": "our DFT code", "known_error": "In our tests on over 100 crystals, our DFT code's and VASP's mean charges of an element differed by 0.01 e in the median, and by about 0.3 e at most, in perchlorates, where our DFT code's match a calculation with all the electrons."}, "notes": ["Sites are numbered by element in the order of the structure's list, and are given only where an element's atoms differ by 0.05 e or more.", "A Bader charge is not an oxidation state: in a salt it's usually smaller, and in an alloy it also counts how the atoms share the space.", "Our own script averages the atoms' charges, and gives any maximum of the density on a bond between two like atoms of a non-metal or metalloid to those atoms.", "Electrons between the atoms, as in an electride, count as an atom's unless the density has a maximum there."], "values": {"mean_charges_e": {"Mg": 1.32, "Zr": 0.03, "Al": -1.41}, "charges_of_unlike_sites_e": {"Zr1": 0.33, "Zr2": -0.12}, "mean_basin_volumes_Å3": {"Mg": 8.2, "Zr": 24.4, "Al": 25.9}}, "structure": {"cell": {"a": 4.951, "b": 14.543, "c": 5.965}, "sites": [["Mg", "4c", 0, 0.0017, 0.25], ["Zr", "4c", 0, 0.7927, 0.25], ["Zr", "8f", 0, 0.3866, 0.0062], ["Al", "4c", 0, 0.1959, 0.25]], "relaxed_in": "r²SCAN", "starting_structure": "a calculated one from the Alexandria database"}, "ground_state": {"method": "r²SCAN", "program": "our DFT code", "energy_above_hull_meV_per_atom": 86, "magnetic_order": "none"}, "run_times": {"this_property": ["Our DFT code, r²SCAN single point with Bader charges (10 atoms, 420 k-points): 43 s on 4 vCPUs (Intel Xeon)."]}}